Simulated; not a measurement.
{"series": "on θ-TaN(0001), with a full layer of NH in the places of the next N: first Ta(NMe₂)₅ binds at N–H and loses NMe₂ as HNMe₂; and in this step the radical R replaces the grafted group's NMe₂, which leaves as a radical", "what_changes": "the radical R", "about": "These values are gathered from the members' own records, and the series may have further members that aren't given here. A pair of members is compared in the methods that have both. The methods disagree on it if two put it in opposite orders, each by more than any stated margin, and it's otherwise too close to tell if one is within that margin. Signs are counted likewise. A percentage is null where the mean size is within the margin. Agreement between methods doesn't show that they're right.", "quantities": [{"quantity": "the reaction energy, in eV", "methods_and_checks": ["Plane-wave PAW DFT on slabs in the DFT code, with no zero-point terms. A learned potential proposed the structures, r²SCAN+rVV10 converged them, and any other method is a single point on those. This sort of step hasn't been checked against measurements. Where 17 of our saddles' energies from the gas were set against experiments, mostly for small molecules on silicon and metals, r²SCAN+rVV10 was off by 0.38 eV on average (70% of their mean size), and too low in 16. On the same structures the error was 0.30 eV (55%) in rev-vdW-DF2, 0.28 eV (51%) in RPBE. RPBE has no dispersion term, so can put a state that dispersion binds, as it does a large adsorbed molecule, far too high. The methods' agreement is therefore also counted without it."], "members": [{"member": "NH", "note": "Its own record lists a doubt.", "r²SCAN+rVV10": -1.54, "rev-vdW-DF2": -1.7, "RPBE": -2.35}, {"member": "NH₂", "note": "Its own record lists a doubt.", "r²SCAN+rVV10": -0.87, "rev-vdW-DF2": -0.88, "RPBE": -1.47}], "agreement": {"margin": 0.03, "all methods but RPBE": {"on_each_member's_sign": {"agree": 2, "disagree": 0}, "on_each_pair's_order": {"agree": 1, "disagree": 0}}, "all methods": {"on_each_member's_sign": {"agree": 2, "disagree": 0}, "on_each_pair's_order": {"agree": 1, "disagree": 0}}, "rev-vdW-DF2 against r²SCAN+rVV10": {"on_each_member's_sign": {"agree": 2, "disagree": 0}, "on_each_pair's_order": {"agree": 1, "disagree": 0}, "mean_difference": -0.085, "mean_absolute_difference_as_percent_of_the_mean_size": 7.1, "mean_absolute_difference_in_changes_between_members_as_percent_of_their_mean_size": 22.4}, "RPBE against r²SCAN+rVV10": {"on_each_member's_sign": {"agree": 2, "disagree": 0}, "on_each_pair's_order": {"agree": 1, "disagree": 0}, "mean_difference": -0.705, "mean_absolute_difference_as_percent_of_the_mean_size": 58.5, "mean_absolute_difference_in_changes_between_members_as_percent_of_their_mean_size": 31.3}}}]}